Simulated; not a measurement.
{"formula": "Ni6Sb2P", "space_group": "P-62m", "property": "plasma frequency and Fermi velocity", "method": {"name": "r²SCAN", "program": "The DFT code and BoltzTraP2 26.3.1", "known_error": "In our tests on 28 metals, its plasma frequencies missed the measured ones by 13% in the median and were mostly too high, most of all in the magnets Fe and FeSn, at 1.7 and 2.6 times the measured."}, "notes": ["BoltzTraP2 interpolated the bands from 378 irreducible k-points. The sums over the Fermi surface are at 300 K, without spin–orbit coupling. The plasma frequency is Drude's, unscreened. All electrons are taken to have one mean free path λ, which isn't calculated. Correlations that make electrons heavier are left out."], "values": {"plasma_frequency_eV": 4.07, "rms_fermi_velocity_1e5_m_per_s": 3.58, "resistivity_times_mean_free_path_1e-16_ohm_m2": 11.9, "lowest_plasma_frequency_eV": 4.05, "highest_plasma_frequency_eV": 4.13, "resistivity_times_mean_free_path_along_best_axis_1e-16_ohm_m2": 10.8, "resistivity_times_mean_free_path_along_worst_axis_1e-16_ohm_m2": 12.6}, "structure": {"cell": {"a": 6.333, "c": 3.475}, "sites": [["Ni", "3f", 0.2316, 0, 0], ["Ni", "3g", 0.6448, 0, 0.5], ["Sb", "2c", "1/3", "2/3", 0], ["P", "1b", 0, 0, 0.5]], "relaxed_in": "r²SCAN", "starting_structure": "a calculated one from the Alexandria database"}, "ground_state": {"method": "r²SCAN", "program": "dft", "energy_above_hull_meV_per_atom": 111, "magnetic_order": "none"}, "notes_on_the_results": {"notes": ["The plasma frequency is 4.05 eV in the ab plane and 4.13 along c, with a root mean square of 4.07. On their own k-mesh, these sums have 0.66 states per eV and atom at the Fermi level.", "The resistivity times λ is 12.6 × 10⁻¹⁶ Ω m² in the ab plane and 10.8 along c, with a harmonic mean of 11.9."]}, "run_times": {"this_property": ["r²SCAN single point with band energies, 2 runs (9 atoms, 539 k-points): 26 s (bands at 70 k-points) and 41 s (bands at 160 k-points) on 4 vCPUs (Intel Xeon).", "r²SCAN single point with band energies, 3 runs (9 atoms, 539 k-points): from 12 s (bands at 378 k-points) to 27 s (bands at 320 k-points) on 16 vCPUs, summing to 57 s.", "BoltzTraP2, band interpolation and Boltzmann transport, 3 runs (9 atoms, 6 bands): from 4 s (160 irreducible k-points) to 5 s (378 irreducible k-points) on 4 vCPUs (AMD EPYC), summing to 14 s.", "Together these used 21 vCPU-minutes."]}}